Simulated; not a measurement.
{"formula": "Fe2MnAl", "space_group": "P4/mmm", "property": "optical response and colour of a metal", "method": {"name": "r²SCAN", "program": "dft", "known_error": "In our tests on 21 metals, its reflectance near 633 nm missed the measured one by 4 percentage points in the median, but by 19 to 28 in copper, TiN and AuAl₂, and in an earlier test by 38 in VN."}, "notes": ["The spectrum is that of independent particles, without local fields or spin–orbit coupling. The free electrons' damping isn't calculated, but taken as 0.1 eV. The transitions between bands are smeared by 0.1 eV, and their lifetimes, which would smooth peaks and dips, are left out.", "A reflectance is a flat surface's at normal incidence, and the colour is that of its mirror reflection in daylight. They and ε are means over polarisations. The film is free-standing and has that mean ε, and the sunlight is AM1.5G. The sphere is far smaller than the wavelength, and a value for a range is a mean over photon energy.", "These are the figures of the magnetic order that is given, and can change much with that order. The plasma energy and colour can be far off if the moments are false.", "The lowest plasmon is taken as the first energy at which ε₁ rises through zero with an ε₂ under 2, or under 5 if that zero is sharp. The strongest peak of energy loss can lie far higher. Over 8 eV ε₁ often grazes zero, so the plasmon can be many eV wide, and another zero could have counted. Its energy hasn't been tested against measurement.", "The remaining notes are on the crystal's structure and ground state.", "r²SCAN puts the magnetic metals Cr, Fe and Co too low in energy beside many of their compounds, so one that has been made can seem unstable, most of all where that element is among its competing phases.", "r²SCAN can give a metal moments that are too large, or that the real one lacks, and can choose the wrong order."], "caution": "The crystal's structure or ground state is in some doubt; see the notes after the results.", "values": {"unscreened_plasma_energy_of_free_electrons_eV": 3.8, "least_unscreened_plasma_energy_over_polarisations_eV": 3.38, "polarisation_of_plasmon_and_onset": "across c", "lowest_plasmon_eV": 18.52, "interband_onset_eV": null, "reflectance_percent": {"450 nm": 54, "550 nm": 58, "633 nm": 61, "650 nm": 61}, "permittivity_at_633_nm": {"ε1": -5.0, "ε2": 23}, "interband_ε2": {"0.5 eV": 43, "0.75 eV": 43, "1 eV": 51, "1.25 eV": 44, "1.5 eV": 31, "2 eV": 23, "3 eV": 12, "5 eV": 6.5}, "plasmonic_quality_−ε1/ε2_at_633_nm": 0.21, "colour_CIELAB": {"L*": 81, "a*": 1, "b*": 4, "C*": 4}, "sunlight_absorbed_by_an_opaque_piece_percent": 39, "daylight_through_a_10_nm_film_percent": 22, "width_of_hyperbolic_range_eV": 0.0, "absorption_of_a_small_sphere_in_water_um2_per_um3": {"400 to 700 nm": 16, "700 to 1350 nm": 4.0}, "mean_interband_ε2_from_800_to_2500_nm": 43}, "structure": {"cell": {"a": 3.583, "c": 3.929}, "sites": [["Fe", "2e", 0, 0.5, 0.5], ["Mn", "1a", 0, 0, 0], ["Al", "1c", 0.5, 0.5, 0]], "relaxed_in": "r²SCAN", "starting_structure": "a calculated one from the Open Quantum Materials Database"}, "ground_state": {"method": "r²SCAN", "program": "dft", "energy_above_hull_meV_per_atom": 37, "magnetic_order": "ferromagnetic"}, "notes_on_the_results": {"notes": ["The free electrons' plasma energy is 3.80 eV (4.0 across c and 3.4 along c). The plasmon is given for light polarised across c, where the crystal conducts best. That polarisation's ε₁ first rises through zero at 0.63 eV, but with an ε₂ of 50 that is too damped to count as a plasmon. The lowest zero that is sharp, or has little loss, is the plasmon at 18.52 eV.", "Up to 8 eV, the mean ε₂ of the transitions between bands has a local peak of 51 at 1.0 eV. For light polarised across c, the ε₂ of the transitions between bands is already over 1 at 0.3 eV, the lowest energy that is looked at, so no onset is given. A clear window, in which it stays under 1 just above the plasmon, is looked for only where the plasmon lies under 5 eV.", "The absorption of a small sphere of it in water has no strong, clear peak between 0.5 and 5 eV, but rises to 76 μm² per μm³ by 5 eV. The sphere's plasmon needs ε₁ near −3.5 and a small ε₂.", "From 5.97 eV to 7.32 eV, ε₁ is negative for one polarisation and positive for another, and that is the widest of several such stretches. But to count as hyperbolic it has to be larger in size than ε₂ in both, and no such range is 0.05 eV wide. Within that stretch it comes nearest at 6.16 eV, where ε is −0.99 + 5.8i across c and 0.78 + 4.5i along c.", "The remaining notes are on the crystal's structure and ground state.", "Another structure of this formula, one from the Materials Project in space group F-43m, lies 23 meV per atom below the crystal."]}, "run_times": {"this_property": ["r²SCAN single point with independent-particle optics (4 atoms, 4,056 k-points, 2,028-point k-mesh for the optics, 63 bands, k·p interpolation between the k-points, spin-polarised): 1.9 min on 4 vCPUs (AMD EPYC)."]}}